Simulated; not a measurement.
{"defect": "P in place of Si", "passivant": "H", "place": "3.5 Å into the Si from interface 1, Si(001) under Si₂N₂O", "stack": "Si₂N₂O on Si(001)", "series": ["H beside an impurity on one Si site of Si (at Si97) in a stack of Si₂N₂O on Si(001), by the impurity"], "model": "The clean cell has 244 atoms and is 11.5 × 11.5 Å in the plane. It repeats 18 Å of Si and 10 Å of amorphous Si₂N₂O, with no vacuum. In the plane the Si has r²SCAN's lattice constant (a = 5.444 Å). The film is one small, fully bonded network of about 2.9 g/cm³, which stands in for the glass. The channel's atoms with one, two and three bonds to O or N number 2, 6 and 1 at interface 1, and 2, 6 and 1 at interface 2. The cell is one of 48 networks that were annealed by switching bonds under a model of springs, with eight H atoms on chosen sorts of site. The learned potential PET-MAD relaxed the lowest, and r²SCAN chose among eight for a low energy, a clean gap, a small field in the channel and a usual density. The first choice broke bonds as it aged, and this is a later one. The cell was aged until 47 anneals and pushes with PET-MAD proposed nothing that r²SCAN put 0.01 eV lower. r²SCAN then relaxed its atoms and its period. A real interface has many local structures, and this is only one.", "method": "Plane-wave PAW DFT in our DFT code, with waves that fade out about a cutoff of 510 eV and end at 561, the one k-point (¼, ¼, ¼) and 0.01 eV of Gaussian smearing. The meta-GGA r²SCAN and the screened hybrid HSE06 each relaxed all the atoms, at a fixed lattice. The learned potential PET-MAD, which knows no charge, relaxed 46 starts of the bare defect and 80 with the passivant, and proposed their forms. Rough neutral single points, and then the relaxed states' orbitals, suggested which charges could be stable with the Fermi level between about -0.2 and 1.4 eV on HSE06's scale below. No charge past ±4 was tried, nor past ±2 in a cell that differs from the clean one only by an O atom or an added H. r²SCAN relaxed the likeliest forms, and any that were built by rule, with the charge +1, 0 or −1 when bare and +2, +1, 0, −1 or −2 with the passivant. In each charge that the bare defect or the passivated one held, it also relaxed any new form among the lowest two that another learned potential found from those forms and 32 or more distortions. For the bare and the passivated defect that search had two rounds, whose starts and forms are counted together, repeats included. The second had more and other distortions, and handed up to twice as many forms to r²SCAN. Since the first binding energies suggested that the two cells had settled differently, each was then also started from the other's stable states, with the passivant taken out or put in as ions. In the end, in the model of the images, one Gaussian and its dipole were replaced, unless that gave a lower energy, by three Gaussian charges of either sign, at the defect's centre and 4 Å above and below it, which add up to its own and are fitted to the far atoms' potential. The forms were then ranked again. HSE06 relaxed the lowest of them, and further starts. Each charge's lowest state was then solved again with a free spin and a search for lower electronic states. A charge counts only if it stays at the defect, and its periodic images are removed by this study's own solution of Komsa and Pasquarello's model for layered dielectrics. The single points are only of the charges that HSE06 holds. So small a cell can't show a shallow level. A layer's band edges are calculated apart, in the same functional on a k-mesh, and lined up by the potential at its inner atoms. They are the bulk material's, and lack a thin layer's confinement, though a monolayer's are those of the lone sheet. A crystal's have r²SCAN's shift from spin–orbit coupling, which nothing else has, and a glass's lie in the tails of its bands. No energy has vibrations or temperature.", "known_errors": "Against 10 measured activation energies of H₂'s reaction with dangling bonds and of the H's loss, with zero-point terms, HSE06 was 0.35 eV off on average (16% of their size). That missed our marks, but beat predicting no change between like cases. The others' mean misses were: HISS 0.36 eV (17%), r²SCAN 0.39 eV (18%). At the Si and Ge of a channel, its barriers counted from H₂ in the gas were on average 0.33 eV too low (21%), and its energies to free an H atom 0.48 eV too high (18%). Some of the measured barriers count from H₂ dissolved in the oxide, which could move that first error by 0.1 eV (6%) either way. Those are all in Si, SiGe, SiC or SiO₂, and no other material's, passivant's or step's energy was checked. r²SCAN's anharmonic X–H stretches were on average 2.6% from 12 measured ones, some of them on free surfaces. That failed our check, as it did no better between like cases than predicting no change. Against 10 measured levels of dangling bonds at Si and SiC under SiO₂, HSE06 was 0.58 eV off on average (28% of the gap). That failed our check, as it did no better between like cases than predicting no change. On Si its +1/0 levels were on average 0.31 eV too low (28%), and its 0/−1 levels 0.13 eV too high (12%). On SiC those of a C adatom over a second-layer C, which may not be the measured centre, were 2.01 eV too high (62%). Against 46 measured levels of main-group defects in bulk crystals, placed in the middle of such stacks' channels, HSE06 gave a value for 43, and was 0.13 eV off on average (7% of the gap). That missed our marks, but beat predicting no change between like cases. Against 24 measured levels of transition metals placed likewise, HSE06 was 0.18 eV off on average (13% of the gap). That passed our check. Against 9 measured levels in insulators, which are less surely assigned, HSE06 gave a value for 7, and was 0.54 eV off on average (8% of the insulator's calculated gap), mostly too low. That missed our marks, but beat predicting no change between like cases. Against 36 measured valence offsets at insulators, HSE06 was 0.73 eV off on average (36% of their size), mostly too low. That missed our marks, but beat predicting no change between like cases. HSE06's isotropic hyperfine couplings were a median of 22% from 9 measured ones. That missed our marks, but beat predicting no change between like cases. A 4×4 k-mesh moved r²SCAN's formation energies of seven defects by up to 0.03 eV (about 1%) in a stack on Si that is 12 Å wide, and a Si vacancy's by 0.18 eV (about 5%) in one of 11 Å. The search for forms had one round unless the method says two, and it can miss a lower one, above all in a glass. After one round, a harder search put some charge over 0.1 eV lower in r²SCAN in 18 of 70 random defects, by 0.55 eV on average (19% of those formation energies) and up to 1.3. After two, a third round did so in 8 of 50 others, by 0.47 eV on average (23% of those formation energies) and up to 1.0. A state with fewer than two unpaired electrons had our DFT code's light search for lower electronic states, and its standard one lowered none of 180 such states. In 139 defects, VASP's r²SCAN levels on the same structures differed by 0.02 eV on average (0.8% of the first layer's HSE06 gap). In 73 cases drawn at random, a wider search from another seed found a passivated form over 0.1 eV lower in r²SCAN for 21, by up to 3.44 eV (74% of its binding energy). In 69 cases, VASP's r²SCAN binding energy on the same structures differed by 0.03 eV on average (0.5%).", "notes": ["This site's other passivants may count from the higher form, so their energies needn't compare with these.", "The lone interstitial: In HSE06's charge +1 it brings the new bonds Si55–H245 and Si67–H245. In HSE06's charge −1 it brings the new bond Si58–H245.", "At a level outside the gap of Si, one of the two charges would in time give its carrier to those bands. It stays at the defect here, since this thin cell's gap is wider or its own atoms hold it.", "Bare: In HSE06's charge +1 the stack has rebonded well beyond the defect, and an atom over 5 Å away has moved by over 1 Å. Its energy and levels include that rearrangement."], "conventions": "Edges, levels and orbitals count from each functional's own valence edge of Si, where that layer comes nearest to the bare defect, though a lone interstitial inside that layer counts from the edge at its own place. A built-in field makes that edge vary with depth, which moves any energy that changes the charge. A binding energy is what it takes to remove the passivant, and a reaction energy is negative where passivation gives energy off. An energy at an edge or at mid-gap has the Fermi level there in Si, and each defect in its lowest held charge. Atoms keep their numbers in the clean stack, added ones follow those, and z runs across the layers. Each near atom is at its periodic image nearest the defect, so a bond may cross the cell's edge. An IAO charge is an atom's charge in our DFT code's intrinsic atomic orbitals.", "band_edges_eV": {"HSE06": {"Si": {"valence": 0.0, "conduction": 1.13}, "amorphous Si₂N₂O": {"valence": -1.49, "conduction": 3.52}}, "HISS": {"Si": {"valence": 0.0, "conduction": 1.41}, "amorphous Si₂N₂O": {"valence": -1.78, "conduction": 4.1}}, "TASK": {"Si": {"valence": 0.0, "conduction": 1.0}, "amorphous Si₂N₂O": {"valence": -1.38, "conduction": 3.91}}, "r²SCAN": {"Si": {"valence": 0.0, "conduction": 0.76}, "amorphous Si₂N₂O": {"valence": -1.13, "conduction": 2.94}}, "G₀W₀ from HSE06, in the bulk crystal, on HSE06's scale, with no like correction to the defect's levels": {"known_error": "G₀W₀'s edges aren't shown to be better than the hybrids'. It has no vertex terms or vibrations, its gap of Si is 1.41 eV, or 26% over the 1.12 measured at room temperature, and a start from r²SCAN made seven crystals' gaps 6 to 15% narrower.", "Si": {"valence": -0.55, "conduction": 0.86}}}, "binding_energy_eV": {"against a free H atom": {"with both in charge +1": {"HSE06": 2.9, "HISS": 3.12, "r²SCAN": 2.95}, "at the valence edge": {"HSE06": 3.37, "HISS": 3.75, "r²SCAN": 3.12}, "at mid-gap": {"HSE06": 2.9, "HISS": 3.12, "r²SCAN": 2.95}, "at the conduction edge": {"HSE06": 2.9, "HISS": 3.12, "r²SCAN": 2.95}}, "against interstitial H, as found at one place 8.4 Å into the Si": {"at the valence edge, where HSE06 gives that the charge +1": {"HSE06": 1.91, "r²SCAN": 1.8}, "at mid-gap, where HSE06 gives that the charge +1": {"HSE06": 2.01, "r²SCAN": 2.01}, "at the conduction edge, where HSE06 gives that the charge −1": {"HSE06": 1.99, "r²SCAN": 2.07}}}, "effect on the gap of Si": {"bare, it has the charge +1 across the gap, as a fixed charge or an ionised donor; with the passivant, it has a deep level in the gap": ["HSE06", "HISS", "TASK", "r²SCAN"]}, "lowest_held_charges_as_the_Fermi_level_rises_through_that_gap": {"bare": {"HSE06": ["+1"], "HISS": ["+1"], "r²SCAN": ["+1"]}, "passivated": {"HSE06": ["+2", "+1"], "HISS": ["+2", "+1"], "TASK": ["+2", "+1"], "r²SCAN": ["+2", "+1"]}}, "charge_transition_levels_eV": {"passivated": {"+2/+1": {"HSE06": 0.47, "HISS": 0.63, "TASK": 0.27, "r²SCAN": 0.17}, "+1/0": {"HSE06": 1.18, "HISS": 1.48, "TASK": 1.06, "r²SCAN": 0.89}}}, "agreement_of_the_functionals": {"spread_of_the_binding_energy_at_mid-gap": "0.22 eV, or 8% of HSE06's binding energy", "all_give_the_reaction_with_the_elements_one_sign": true}, "bare_at_mid-gap_in_HSE06": [{"charge": "+1", "net_spin_moment_mu_B": 0, "atoms": [{"atom": "P245", "bonds_angstrom": {"Si85": 2.363, "Si104": 2.379, "Si87": 2.406}, "bond_angles_degrees": [106.2, 106.7, 106.8], "iao_charge": -0.07}, {"atom": "Si100", "bonds_angstrom": {"Si92": 2.349, "Si93": 2.402, "Si115": 2.404}, "bond_angles_degrees": [97.3, 105.9, 108.3], "iao_charge": -0.21, "iao_charge_in_the_clean_stack": -0.09}, {"atom": "Si109", "bonds_angstrom": {"O237": 1.678, "N157": 1.773, "N166": 1.804, "Si105": 2.422}, "bond_angles_degrees": [97.0, 98.5, 105.2, 117.4, 118.6, 120.5], "iao_charge": 1.2, "iao_charge_in_the_clean_stack": 0.96}, {"atom": "N166", "bonds_angstrom": {"Si191": 1.698, "Si210": 1.72, "Si109": 1.804}, "bond_angles_degrees": [111.3, 122.1, 126.6], "iao_charge": -1.11, "iao_charge_in_the_clean_stack": -1.12}, {"atom": "Si185", "bonds_angstrom": {"O220": 1.612, "N140": 1.655, "N146": 1.658, "N167": 1.84}, "bond_angles_degrees": [96.2, 102.5, 110.1, 114.7, 115.8, 118.2], "iao_charge": 1.6, "iao_charge_in_the_clean_stack": 1.58}], "new_bonds_angstrom": {"Si85–P245": 2.36, "Si87–P245": 2.41, "Si104–P245": 2.38, "Si109–N166": 1.8, "N152–Si209": 2.05, "N167–Si185": 1.84}, "broken_bonds_angstrom": {"Si100–Si109": 3.46, "N166–Si185": 3.45}, "largest_move_of_a_host_atom_angstrom": {"within 5 Å": 1.37}, "localised_orbitals": [{"eV": -0.27, "spin": "both", "filling": 1.0, "share_on_the_near_atoms": 0.51, "largest_shares": {"Si100": 0.26, "Si105": 0.06, "Si109": 0.05, "Si93": 0.05}}], "included_correction_for_periodic_images_eV": 0.09}], "passivated_in_HSE06": [{"charge": "+2", "net_spin_moment_mu_B": 0, "atoms": [{"atom": "P245", "bonds_angstrom": {"Si85": 2.389, "Si104": 2.394, "Si87": 2.432, "Si105": 2.537}, "bond_angles_degrees": [105.2, 105.9, 106.5, 106.6, 113.4, 118.2], "iao_charge": -0.04}, {"atom": "H246", "bonds_angstrom": {"Si100": 1.493}, "iao_charge": -0.11}, {"atom": "Si100", "bonds_angstrom": {"H246": 1.493, "Si92": 2.331, "Si115": 2.347, "Si93": 2.388}, "bond_angles_degrees": [101.2, 105.5, 106.3, 112.3, 115.3, 115.8], "iao_charge": 0.11, "iao_charge_in_the_clean_stack": -0.09}, {"atom": "Si109", "bonds_angstrom": {"O237": 1.667, "N157": 1.775, "N166": 1.789, "Si105": 2.513}, "bond_angles_degrees": [98.1, 99.4, 107.6, 116.2, 117.4, 118.7], "iao_charge": 1.25, "iao_charge_in_the_clean_stack": 0.96}, {"atom": "N166", "bonds_angstrom": {"Si191": 1.709, "Si210": 1.726, "Si109": 1.789}, "bond_angles_degrees": [110.7, 124.1, 125.3], "iao_charge": -1.1, "iao_charge_in_the_clean_stack": -1.12}, {"atom": "Si185", "bonds_angstrom": {"O220": 1.615, "N140": 1.654, "N146": 1.66, "N167": 1.835}, "bond_angles_degrees": [96.3, 102.2, 110.5, 114.2, 115.3, 119.0], "iao_charge_in_the_clean_stack": 1.58}], "new_bonds_angstrom": {"Si85–P245": 2.39, "Si87–P245": 2.43, "Si100–H246": 1.49, "Si104–P245": 2.39, "Si105–P245": 2.54, "Si109–N166": 1.79, "N152–Si209": 2.04, "N167–Si185": 1.83}, "broken_bonds_angstrom": {"Si100–Si109": 3.83, "N166–Si185": 3.45}, "largest_move_of_a_host_atom_angstrom": {"within 5 Å": 1.37, "beyond": 1.58}, "included_correction_for_periodic_images_eV": 0.45}, {"charge": "+1", "net_spin_moment_mu_B": 1, "atoms": [{"atom": "P245", "bonds_angstrom": {"Si85": 2.34, "Si87": 2.347, "Si104": 2.348}, "bond_angles_degrees": [106.6, 107.9, 107.9], "iao_charge": -0.15}, {"atom": "H246", "bonds_angstrom": {"Si100": 1.491}, "iao_charge": -0.09}, {"atom": "Si105", "bonds_angstrom": {"Si114": 2.337, "Si95": 2.351, "Si109": 2.376}, "bond_angles_degrees": [95.8, 111.6, 117.0], "iao_charge": -0.14, "iao_charge_in_the_clean_stack": -0.13}, {"atom": "Si100", "bonds_angstrom": {"H246": 1.491, "Si92": 2.332, "Si115": 2.351, "Si93": 2.396}, "bond_angles_degrees": [101.4, 106.1, 106.3, 110.9, 115.2, 116.5], "iao_charge": 0.1, "iao_charge_in_the_clean_stack": -0.09}, {"atom": "Si109", "bonds_angstrom": {"O237": 1.693, "N157": 1.774, "N166": 1.79, "Si105": 2.376}, "bond_angles_degrees": [96.7, 100.1, 105.4, 115.1, 119.4, 120.0], "iao_charge": 1.19, "iao_charge_in_the_clean_stack": 0.96}, {"atom": "N166", "bonds_angstrom": {"Si191": 1.693, "Si210": 1.72, "Si109": 1.79}, "bond_angles_degrees": [111.4, 120.5, 128.0], "iao_charge": -1.11, "iao_charge_in_the_clean_stack": -1.12}, {"atom": "Si185", "bonds_angstrom": {"O220": 1.613, "N140": 1.656, "N146": 1.658, "N167": 1.841}, "bond_angles_degrees": [95.7, 102.5, 110.0, 114.9, 115.8, 118.6], "iao_charge": 1.6, "iao_charge_in_the_clean_stack": 1.58}], "new_bonds_angstrom": {"Si85–P245": 2.34, "Si87–P245": 2.35, "Si100–H246": 1.49, "Si104–P245": 2.35, "Si109–N166": 1.79, "N152–Si209": 2.05, "N167–Si185": 1.84}, "broken_bonds_angstrom": {"Si100–Si109": 3.92, "N166–Si185": 3.45}, "largest_move_of_a_host_atom_angstrom": {"within 5 Å": 1.45}, "hirshfeld_spins": {"Si105": 0.39, "P245": 0.13, "Si109": 0.08}, "hyperfine_couplings_MHz": [{"atom": "P245", "isotope": "P-31", "isotropic": 768.1, "principal_values": [732.9, 738.4, 833.0]}, {"atom": "Si105", "isotope": "Si-29", "isotropic": -490.7, "principal_values": [-582.8, -449.1, -440.3]}, {"atom": "Si109", "isotope": "Si-29", "isotropic": -69.4, "principal_values": [-84.3, -63.2, -60.5]}, {"atom": "Si114", "isotope": "Si-29", "isotropic": 19.1, "principal_values": [16.0, 19.3, 22.1]}], "localised_orbitals": [{"eV": 0.17, "spin": "up", "filling": 1.0, "share_on_the_near_atoms": 0.76, "largest_shares": {"Si105": 0.3, "P245": 0.15, "Si109": 0.07}}], "included_correction_for_periodic_images_eV": 0.1, "near_atoms_angstrom": {"P245": [1.28, -1.0, -0.92], "H246": [-1.27, 1.08, 0.95], "Si105": [1.28, 1.3, 0.73], "Si85": [-0.62, -1.01, -2.28], "Si100": [-2.6, 1.12, 0.28], "Si93": [-2.6, -0.97, -0.89], "Si104": [1.26, -3.01, 0.28], "O237": [-0.4, 0.69, 3.23], "Si95": [1.3, 2.91, -0.98], "Si109": [0.29, 2.15, 2.72], "Si114": [0.77, 1.71], "Si87": [3.17, -1.01, -2.32], "Si92": [-2.58, 3.02, -1.08], "Si189": [-0.58, -0.67, 4.08], "N157": [-0.83, 3.52, 2.61], "Si115": [-4.32, 1.46, 1.84], "H119": [-4.02, 0.42, 2.85], "Si78": [3.18, 0.92, -3.72], "N166": [1.32, 2.7, 4.07], "Si94": [1.22, -4.79, -1.23], "N146": [0.84, -1.2, 4.97], "Si210": [2.94, 3.21, 3.79], "Si191": [0.52, 2.56, 5.55], "Si185": [1.66, -0.17, 5.96], "O220": [3.08, 0.36, 5.41], "N140": [0.54, 1.02, 6.25], "N167": [2.32, -0.81, 7.56]}}, {"charge": "0", "net_spin_moment_mu_B": 0, "atoms": [{"atom": "P245", "bonds_angstrom": {"Si87": 2.304, "Si85": 2.319, "Si104": 2.334}, "bond_angles_degrees": [106.4, 109.3, 110.1], "iao_charge": -0.19}, {"atom": "H246", "bonds_angstrom": {"Si100": 1.489}, "iao_charge": -0.07}, {"atom": "Si100", "bonds_angstrom": {"H246": 1.489, "Si92": 2.334, "Si115": 2.349, "Si93": 2.401}, "bond_angles_degrees": [101.0, 106.5, 107.1, 109.9, 114.2, 117.6], "iao_charge": 0.08, "iao_charge_in_the_clean_stack": -0.09}, {"atom": "Si109", "bonds_angstrom": {"O237": 1.718, "N157": 1.782, "N166": 1.8, "Si105": 2.332}, "bond_angles_degrees": [94.0, 99.6, 102.9, 112.8, 120.7, 125.5], "iao_charge": 1.13, "iao_charge_in_the_clean_stack": 0.96}, {"atom": "N166", "bonds_angstrom": {"Si191": 1.683, "Si210": 1.715, "Si109": 1.8}, "bond_angles_degrees": [112.3, 117.7, 129.8], "iao_charge": -1.11, "iao_charge_in_the_clean_stack": -1.12}, {"atom": "Si185", "bonds_angstrom": {"N146": 1.656, "N140": 1.657, "N167": 1.848}, "bond_angles_degrees": [95.4, 102.7, 109.4, 115.5, 116.4, 117.9], "iao_charge": 1.6, "iao_charge_in_the_clean_stack": 1.58}], "new_bonds_angstrom": {"Si85–P245": 2.32, "Si87–P245": 2.3, "Si100–H246": 1.49, "Si104–P245": 2.33, "Si109–N166": 1.8, "N152–Si209": 2.06, "N167–Si185": 1.85}, "broken_bonds_angstrom": {"Si100–Si109": 3.97, "N166–Si185": 3.45}, "largest_move_of_a_host_atom_angstrom": {"within 5 Å": 1.48, "beyond": 1.63}, "localised_orbitals": [{"eV": 1.08, "spin": "both", "filling": 1.0, "share_on_the_near_atoms": 0.73, "largest_shares": {"Si105": 0.29, "P245": 0.12, "Si109": 0.07}}], "included_correction_for_periodic_images_eV": -0.02}], "hydrogen's_vibrations_in_r²SCAN": {"charge": "+1", "stretches_with_only_that_bond's_atoms_moving_per_cm": [{"bond": "Si100–H246", "length_angstrom": 1.491, "with_H": {"harmonic": 2123, "anharmonic_fundamental": 2026}, "with_D": {"harmonic": 1528, "anharmonic_fundamental": 1478}}], "harmonic_modes_of_its_H_with_all_other_atoms_held_per_cm": [567, 636, 2093], "their_zero_point_energy_eV": {"H": 0.204, "D": 0.145}}, "higher_forms_with_the_passivant": {"charge +2": {"r²SCAN": [{"eV_higher": 2.16, "net_spin_moment_mu_B": 0, "new_bonds_angstrom": {"Si85–P245": 2.39, "Si87–P245": 2.4, "Si104–P245": 2.42, "Si105–P245": 2.35, "Si105–H246": 1.57, "Si109–H246": 1.76}, "broken_bonds_angstrom": {"Si105–Si109": 3.27}}, {"eV_higher": 2.72, "net_spin_moment_mu_B": 0, "new_bonds_angstrom": {"Si85–P245": 2.3, "Si87–P245": 2.28, "Si104–P245": 2.3, "Si105–H246": 1.49}}, {"eV_higher": 2.93, "net_spin_moment_mu_B": 0, "new_bonds_angstrom": {"Si85–P245": 2.36, "Si87–P245": 2.4, "Si105–P245": 2.38, "P245–H246": 1.51}}, {"eV_higher": 3.03, "net_spin_moment_mu_B": 0, "new_bonds_angstrom": {"Si87–P245": 2.4, "Si104–P245": 2.39, "Si105–P245": 2.42, "P245–H246": 1.48}}]}, "charge +1": {"r²SCAN": [{"eV_higher": 0.42, "net_spin_moment_mu_B": 1, "new_bonds_angstrom": {"Si85–P245": 2.33, "Si87–P245": 2.29, "Si104–P245": 2.34, "Si105–H246": 1.49, "Si109–N166": 1.78, "N152–Si209": 2.07, "N167–Si185": 1.85}, "broken_bonds_angstrom": {"Si100–Si109": 3.95, "N166–Si185": 3.45}}, {"eV_higher": 2.0, "net_spin_moment_mu_B": 1, "new_bonds_angstrom": {"Si85–P245": 2.37, "Si87–P245": 2.35, "Si104–P245": 2.4, "Si105–P245": 2.32, "Si109–H246": 1.52}, "broken_bonds_angstrom": {"Si105–Si109": 3.06}}, {"eV_higher": 2.08, "net_spin_moment_mu_B": 1, "new_bonds_angstrom": {"Si85–P245": 2.37, "Si87–P245": 2.33, "Si104–P245": 2.4, "Si105–P245": 2.47, "Si105–H246": 1.51}}, {"eV_higher": 2.3, "net_spin_moment_mu_B": 1, "new_bonds_angstrom": {"Si85–P245": 2.31, "Si87–P245": 2.34, "Si104–H246": 1.58, "Si105–P245": 2.35, "P245–H246": 1.79}}, {"eV_higher": 2.39, "net_spin_moment_mu_B": 1, "new_bonds_angstrom": {"Si85–H246": 1.64, "Si87–P245": 2.36, "Si104–P245": 2.35, "Si105–P245": 2.38, "P245–H246": 1.68}}]}, "charge 0": {"r²SCAN": [{"eV_higher": 0.17, "net_spin_moment_mu_B": 0, "new_bonds_angstrom": {"Si85–P245": 2.32, "Si87–P245": 2.28, "Si104–P245": 2.34, "Si105–H246": 1.47, "Si109–N166": 1.8, "N152–Si209": 2.08, "N167–Si185": 1.85}, "broken_bonds_angstrom": {"Si100–Si109": 3.54, "N166–Si185": 3.45}}, {"eV_higher": 0.76, "net_spin_moment_mu_B": 0, "new_bonds_angstrom": {"Si85–P245": 2.33, "Si100–H246": 1.49, "Si104–P245": 2.31, "Si105–P245": 2.35, "Si109–N166": 1.81, "N152–Si209": 2.06, "N167–Si185": 1.85}, "broken_bonds_angstrom": {"Si100–Si109": 3.86, "N166–Si185": 3.44}}, {"eV_higher": 0.95, "net_spin_moment_mu_B": 0, "new_bonds_angstrom": {"Si85–P245": 2.33, "Si87–P245": 2.27, "Si104–P245": 2.35, "Si105–H246": 1.5}}, {"eV_higher": 1.26, "net_spin_moment_mu_B": 0, "new_bonds_angstrom": {"Si85–H246": 1.48, "Si87–P245": 2.34, "Si104–P245": 2.33, "Si105–P245": 2.36}}, {"eV_higher": 1.31, "net_spin_moment_mu_B": 0, "new_bonds_angstrom": {"Si85–P245": 2.36, "Si87–P245": 2.32, "Si104–P245": 2.39, "Si105–P245": 2.36, "Si109–H246": 1.52}}, {"eV_higher": 1.35, "net_spin_moment_mu_B": 0, "new_bonds_angstrom": {"Si85–P245": 2.33, "Si87–P245": 2.36, "Si104–P245": 2.56, "Si104–H246": 1.54, "Si105–P245": 2.43}}, {"eV_higher": 1.45, "net_spin_moment_mu_B": 0, "new_bonds_angstrom": {"Si85–P245": 2.36, "Si104–P245": 2.37, "Si105–P245": 2.38, "P245–H246": 1.48}}, {"eV_higher": 1.55, "net_spin_moment_mu_B": 0, "new_bonds_angstrom": {"Si85–P245": 2.39, "Si87–P245": 2.39, "Si93–H246": 1.59, "Si104–P245": 2.41, "Si105–P245": 2.44}, "broken_bonds_angstrom": {"Si90–Si93": 2.76}}, {"eV_higher": 1.66, "net_spin_moment_mu_B": 0, "new_bonds_angstrom": {"Si85–P245": 2.4, "Si87–P245": 2.36, "Si104–P245": 2.41, "Si105–P245": 2.38, "Si109–H246": 1.51}, "broken_bonds_angstrom": {"Si109–N157": 3.3}}]}}, "charges_tried_and_not_held_with_the_passivant": {"r²SCAN": {"−1": "an electron lay in the stack's own empty states, wholly or in part", "−2": "an electron lay in the stack's own empty states, wholly or in part"}}, "run_times": ["r²SCAN relaxation in our DFT code, 19 runs (244 to 245 atoms): 43 to 671 s each on 16 vCPUs (AMD EPYC, Intel Xeon, Intel Xeon 6975P-C).", "search of the defect's forms with the learned potential PET-MAD, 6 runs (244 to 245 atoms): 175 to 495 s each on 16 vCPUs (AMD EPYC, Intel Xeon).", "r²SCAN single point with a search for lower states in our DFT code (244 atoms): 87 s on 16 vCPUs (AMD EPYC).", "r²SCAN rough single points on the proposed forms in our DFT code, 15 runs (244 to 245 atoms): 27 to 182 s each on 16 vCPUs (AMD EPYC, AMD EPYC 9755, Intel Xeon, Intel Xeon 6975P-C).", "r²SCAN relaxation in our DFT code, 72 runs (244 to 245 atoms): 10 to 27 s each on one H100.", "relaxations with a learned potential, and not DFT, 14 runs (244 to 245 atoms): 3 to 15 s each on one shared H100.", "r²SCAN single point with a search for lower states in our DFT code, 8 runs (244 to 245 atoms): 11 to 18 s each on one H100.", "HSE06 relaxation in our DFT code (244 atoms): 251 s on 16 vCPUs (AMD EPYC).", "HSE06 single point with a search for lower states in our DFT code (244 atoms): 364 s on 32 vCPUs (AMD EPYC).", "HSE06 relaxation in our DFT code, 13 runs (244 to 245 atoms): 15 to 36 s each on one H100.", "HSE06 single point with a search for lower states in our DFT code, 9 runs (244 to 245 atoms): 33 to 44 s each on one H100.", "HISS single point with a search for lower states in our DFT code, 5 runs (244 to 245 atoms): 49 to 61 s each on one H100.", "HISS single point with a search for lower states in our DFT code (244 atoms): 365 s on 32 vCPUs (AMD EPYC).", "TASK single point with a search for lower states in our DFT code, 5 runs (244 to 245 atoms): 12 to 22 s each on one H100.", "TASK single point with a search for lower states in our DFT code (244 atoms): 93 s on 16 vCPUs (AMD EPYC).", "r²SCAN displacements of hydrogen in our DFT code (245 atoms): 1,165 s on 16 vCPUs (AMD EPYC 9755)."]}